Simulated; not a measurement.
{"formula": "Y3Mg3PtCuAu", "space_group": "P-6", "property": "relaxed structure and formation energy", "method": {"name": "r²SCAN", "program": "dft", "known_error": "On alloys and other crystals with few anions or none in our tests, it missed measured formation enthalpies by 0.05 eV per atom and volumes by 1.5% on average. Its competing phases and elements may have used any of our builds. Put on one zero, their energies agreed within 0.13 meV per atom in nine of ten, but about one magnetic run in fifty ended in another state."}, "notes": ["A learned potential took the relaxation's first steps, and DFT finished it. No distortion of lower symmetry was looked for, except any that an order of spins or orbitals brings, so the crystal may be unstable against one.", "The values with spin–orbit coupling rest on a further run, with no atom moved. All the others leave it out.", "The hull is built from a list of measured and predicted phases of these elements, in the same method. Most of those were relaxed by a learned potential and then loosely by DFT, which in a few left the potential's cell as it was.", "In our tests the cohesive energies of 22 transition metals missed by 0.4 eV per atom on average, and a compound carries its elements' errors in proportion.", "The states at the Fermi level are averaged over about 0.1 eV.", "Our list of phases has no other structure of this formula, so none was compared."], "structure": {"cell": {"a": 7.574, "c": 3.938}, "sites": [["Y", "3j", 0.3213, 0.075, 0], ["Mg", "3k", 0.0915, 0.6659, 0.5], ["Pt", "1b", 0, 0, 0.5], ["Cu", "1c", "1/3", "2/3", 0], ["Au", "1f", "2/3", "1/3", 0.5]], "relaxed_in": "r²SCAN", "before_relaxation": {"source": "a calculated one from the Open Quantum Materials Database", "space_group": "P-6", "cell": {"a": 7.521, "c": 4.011}, "sites": [["Y", "3j", 0.3215, 0.0732, 0], ["Mg", "3k", 0.0912, 0.6687, 0.5], ["Pt", "1b", 0, 0, 0.5], ["Cu", "1c", "1/3", "2/3", 0], ["Au", "1f", "2/3", "1/3", 0.5]]}}, "values": {"formation_energy_eV_per_atom": -0.662, "energy_above_hull_meV_per_atom": 0, "cohesive_energy_eV_per_atom": 4.05, "band_gap_eV": 0.0, "states_at_fermi_level_per_eV_per_atom": 0.76, "unenhanced_sommerfeld_coefficient_mJ_per_K2_per_mol_of_atoms": 1.79, "density_g_per_cm3": 6.75, "volume_Å3_per_atom": 21.74, "magnetic_order": "none", "formation_energy_with_spin_orbit_eV_per_atom": -0.67, "band_gap_with_spin_orbit_eV": 0.0, "states_at_fermi_level_with_spin_orbit_per_eV_per_atom": 0.74, "dimensions_of_bonding": 3, "is_polar": false, "nearest_neighbours_Å": {"Mg–Cu": 2.69, "Mg–Au": 2.93, "Mg–Pt": 2.94, "Y–Pt": 2.96}, "neighbours": {"Y": "2 Pt at 2.96 Å, 2 Au at 3.07 Å, 1 Cu at 3.14 Å and 6 Mg (2 at 3.27, 2 at 3.33 and 2 at 3.40 Å)", "Mg": "2 Cu at 2.69 Å, 1 Au at 2.93 Å, 1 Pt at 2.94 Å, 2 Mg at 3.17 Å and 6 Y (2 at 3.27, 2 at 3.33 and 2 at 3.40 Å)", "Pt": "3 Mg at 2.94 Å and 6 Y at 2.96 Å", "Cu": "6 Mg at 2.69 Å and 3 Y at 3.14 Å", "Au": "3 Mg at 2.93 Å and 6 Y at 3.07 Å"}, "shortest_distances_of_other_pairs_Å": {"Y–Y": 3.82, "Pt–Pt": 3.94, "Cu–Cu": 3.94, "Au–Au": 3.94}, "lowest_mixture_of_other_formulas": [{"formula": "Y3Mg3CuAu2", "space_group": "P-62m", "share_of_atoms": 0.5, "formation_energy_eV_per_atom": -0.569, "structure_is_from": "OQMD"}, {"formula": "Y3Mg3Pt2Cu", "space_group": "P-62m", "share_of_atoms": 0.5, "formation_energy_eV_per_atom": -0.747, "structure_is_from": "OQMD"}], "energy_above_that_mixture_meV_per_atom": -4}, "notes_on_the_results": {"notes": ["The formation energy is relative to hcp Y (ferromagnetic in r²SCAN, unlike the real metal; the moments lower that metal by about 40 meV per Y atom), hcp Mg, fcc Pt, fcc Cu and fcc Au.", "No lower state came from starting with parallel or opposed spins."]}, "run_times": {"relaxation_and_ground_state": ["The learned potential PET-MAD, first guess at the structure, which DFT may not use (9 atoms): 16 s on 4 vCPUs (AMD EPYC).", "r²SCAN single point, 9 runs (9 atoms): from 10 s (225 k-points, light settings) to 21 s (588 k-points) on 4 vCPUs (AMD EPYC), summing to 2.4 min.", "r²SCAN single point, 10 runs (spin-polarised, light settings): from 12 s (9 atoms, 225 k-points) to 42 s (18 atoms, 5×5×5 k-mesh) on 16 vCPUs (AMD EPYC), summing to 4.2 min.", "r²SCAN relaxation, 2 runs (9 atoms, 6 steps): 8 s (250 k-points) and 21 s (588 k-points) on 16 vCPUs (AMD EPYC).", "r²SCAN single point with band energies (9 atoms, 270 k-points, bands at 152 k-points): 14 s on 16 vCPUs (AMD EPYC).", "r²SCAN single point with density of states (9 atoms, 128 k-points, 1,024-point k-mesh for the density of states): 24 s on 4 vCPUs (AMD EPYC).", "r²SCAN+SOC single point with density of states (9 atoms, 128 k-points, 1,024-point k-mesh for the density of states): 28 s on 16 vCPUs (AMD EPYC).", "Together these used 99 vCPU-minutes."]}}